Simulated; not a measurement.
{"formula": "Ba2MgScSe5", "space_group": "Cmc2_1", "property": "relaxed structure and formation energy", "method": {"name": "r²SCAN+rVV10", "program": "dft"}, "notes": ["A learned potential took the relaxation's first steps, and DFT finished it. No distortion of lower symmetry was looked for, except any that an order of spins or orbitals brings, so the crystal may be unstable against one.", "The hull is built from a list of measured and predicted phases of these elements, in the same method. Most of those were relaxed by a learned potential and then loosely by DFT, which in a few left the potential's cell as it was.", "In our tests the cohesive energies of 22 transition metals missed by 0.4 eV per atom on average, and a compound carries its elements' errors in proportion.", "The states at the Fermi level are averaged over about 0.1 eV.", "A label such as Ba1 counts that element's sites, in the structure's order.", "The formation energy is relative to bcc Ba, hcp Mg, hcp Sc (ferromagnetic in r²SCAN+rVV10, unlike the real metal; the moments lower that metal by about 40 meV per Sc atom) and trigonal Se.", "Our list of phases has no other structure of this formula, so none was compared."], "values": {"formation_energy_eV_per_atom": -1.867, "energy_above_hull_meV_per_atom": 103, "cohesive_energy_eV_per_atom": 4.53, "band_gap_eV": 0.0, "states_at_fermi_level_per_eV_per_atom": 0.68, "unenhanced_sommerfeld_coefficient_mJ_per_K2_per_mol_of_atoms": 1.6, "density_g_per_cm3": 4.86, "volume_Å3_per_atom": 28.04, "magnetic_order": "none", "dimensions_of_bonding": 3, "is_polar": true, "nearest_neighbours_Å": {"Mg–Se": 2.5, "Sc–Se": 2.63, "Ba–Se": 3.19}, "neighbours": {"Ba1": "8 Se at 3.22 to 3.55 Å", "Ba2": "8 Se at 3.19 to 3.61 Å", "Mg": "4 Se (1 at 2.50, 2 at 2.53 and 1 at 2.67 Å) [MgSe₄, with angles of 94, 99, 115 and 120°]", "Sc": "6 Se at 2.63 to 2.81 Å [ScSe₆ octahedron, angles 80 to 101°]", "Se1": "2 Mg at 2.53 Å, 1 Sc at 2.77 Å and 2 Ba at 3.55 and 3.61 Å", "Se2": "2 Sc at 2.75 Å (101° apart) and 3 Ba (1 at 3.27 and 2 at 3.31 Å)", "Se3": "1 Mg at 2.67 Å, 2 Sc at 2.81 Å and 3 Ba (1 at 3.33 and 2 at 3.54 Å)", "Se4": "1 Sc at 2.63 Å and 4 Ba (2 at 3.27 and 2 at 3.31 Å)", "Se5": "1 Mg at 2.50 Å and 4 Ba (2 at 3.19 and 2 at 3.22 Å)"}, "shortest_distances_of_other_pairs_Å": {"Mg–Sc": 3.63}, "lowest_mixture_of_other_formulas": [{"formula": "Ba2MgSe3", "space_group": "Pnma", "share_of_atoms": 0.417, "formation_energy_eV_per_atom": -2.096, "structure_is_by_analogy": true}, {"formula": "BaSc2Se4", "space_group": "Pnma", "share_of_atoms": 0.389, "formation_energy_eV_per_atom": -2.143, "structure_is_by_analogy": true}, {"formula": "BaSe3", "space_group": "P-42_1m", "share_of_atoms": 0.111, "formation_energy_eV_per_atom": -1.266, "structure_is_from": "the Materials Project"}, {"formula": "MgSe", "space_group": "Fm-3m", "share_of_atoms": 0.083, "formation_energy_eV_per_atom": -1.473, "structure_is_from": "the Materials Project"}], "energy_above_that_mixture_meV_per_atom": 103}, "structure": {"cell": {"a": 4.264, "b": 18.18, "c": 13.02}, "sites": [["Ba", "4a", 0, 0.1123, 0], ["Ba", "4a", 0, 0.1329, 0.3775], ["Mg", "4a", 0, 0.4469, 0.2382], ["Sc", "4a", 0, 0.2077, 0.6738], ["Se", "4a", 0, 0.0579, 0.6343], ["Se", "4a", 0, 0.29, 0.04], ["Se", "4a", 0, 0.3099, 0.3124], ["Se", "4a", 0, 0.3521, 0.6843], ["Se", "4a", 0, 0.495, 0.9124]], "relaxed_in": "r²SCAN+rVV10", "before_relaxation": {"source": "a calculated one from the Alexandria database", "space_group": "Cmc2_1", "cell": {"a": 4.302, "b": 18.58, "c": 13.168}, "sites": [["Ba", "4a", 0, 0.1124, 0], ["Ba", "4a", 0, 0.1313, 0.3775], ["Mg", "4a", 0, 0.4412, 0.2383], ["Sc", "4a", 0, 0.2092, 0.673], ["Se", "4a", 0, 0.0616, 0.6331], ["Se", "4a", 0, 0.2892, 0.0398], ["Se", "4a", 0, 0.3069, 0.3111], ["Se", "4a", 0, 0.3514, 0.6835], ["Se", "4a", 0, 0.4969, 0.9092]]}}, "notes_on_the_results": {"notes": ["Through its 8 Se, Ba1 shares faces with 3 Ba, edges with 3 Ba, 2 Mg and 3 Sc, and corners with 4 Ba, 2 Mg and 3 Sc. Through its 8 Se, Ba2 shares faces with 3 Ba and 1 Sc, edges with 3 Ba and 2 Sc, and corners with 4 Ba, 5 Mg and 2 Sc. Through its 4 Se, Mg shares edges with 2 Ba and 2 Sc, and corners with 7 Ba and 2 Mg (Mg–Se–Mg 115°). Through its 6 Se, Sc shares a face with 1 Ba, edges with 5 Ba, 2 Mg and 2 Sc, and corners with 5 Ba.", "No lower state came from starting with parallel or opposed spins."], "on_the_method": {"known_error": "On compounds with a large volume per atom in our tests, it missed measured formation enthalpies by 0.06 eV per atom and volumes by 1.7% on average. Its competing phases and elements may have used any of our builds. Put on one zero, their energies agreed within 0.13 meV per atom in nine of ten, but about one magnetic run in fifty ended in another state."}}, "run_times": {"relaxation_and_ground_state": ["The learned potential PET-MAD, first guess at the structure, which DFT may not use (18 atoms): 16 s on 4 vCPUs (AMD EPYC).", "r²SCAN+rVV10 single point (18 atoms, 20 k-points, spin-polarised): 46 s on 4 vCPUs (AMD EPYC).", "r²SCAN+rVV10 single point, 10 runs: from 15 s (18 atoms, 80 k-points, light settings) to 59 s (36 atoms, 40 k-points, spin-polarised, light settings) on 16 vCPUs (AMD EPYC), summing to 5.1 min.", "r²SCAN+rVV10 relaxation (18 atoms, 80 k-points, 5 steps): 31 s on 16 vCPUs (AMD EPYC).", "r²SCAN+rVV10 single point with band energies (18 atoms, 120 k-points, bands at 99 k-points): 41 s on 16 vCPUs (AMD EPYC).", "Together these used 1.7 vCPU-hours."]}}